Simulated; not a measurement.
{"material": "amorphous As₄₁Te₅₉", "nominal_atomic_percent": {"As": 41.0, "Te": 59.0}, "how_its_cells_were_made": "A learned potential (a NEP) cooled 6 melts of about 100 atoms (starting temperature 1200 K) at 0.7 K/ps, under 0.3 GPa, and another, PET-MAD, annealed them. VASP, in r²SCAN+rVV10 without spin, then relaxed each glass's atoms and volume at 0 K. The melts were cooled under a load, which was chosen to bring six trial glasses near their measured densities. So fast a quench leaves more disorder than a real glass has, and the composition may really crystallise or unmix.", "cell": "Number 4 of 6. One cell's values scatter about the glass's.", "atoms_in_the_cell": {"As": 42, "Te": 60}, "structure": {"method": "A learned potential's quench, last relaxed in r²SCAN+rVV10 by our DFT code.", "cubic_cell_side_angstrom": 14.855, "positions_angstrom": {"As": [[10.42, 8.61, 5.72], [12.08, 0.88, 0.59], [8.57, 3.27, 13.95], [7.49, 13.14, 4.86], [10.43, 7.08, 2.15], [0.79, 12.77, 4.06], [0.88, 11.21, 7.39], [12.55, 12.53, 12.33], [8.57, 1.05, 2.31], [1.09, 3.67, 10.67], [6.12, 0.99, 2.29], [6.93, 2.97, 8.09], [6.9, 4.75, 4.99], [10.85, 10.37, 9.2], [13.55, 12.4, 1.56], [1.12, 12.68, 11.08], [12.05, 9.89, 7.06], [11.91, 5.88, 0.47], [2.73, 12.38, 8.5], [12.48, 5.54, 10.65], [3.72, 6.58, 12.36], [8.66, 4.08, 1.48], [9.25, 12.27, 8.79], [3.58, 11.63, 0.73], [13.07, 14.77, 9.18], [14.56, 0.86, 0.84], [4.69, 8.53, 1.07], [6.49, 5.34, 7.4], [14.29, 3.19, 0.07], [6.66, 0.32, 14.13], [8.16, 6.46, 1.41], [14.1, 9.15, 10.76], [3.19, 6.47, 5.95], [3.97, 4.61, 7.45], [3.33, 14.77, 5.77], [9.68, 2.35, 6.27], [6.21, 3.4, 1.65], [14.75, 13.4, 13.11], [4.29, 12.61, 6.62], [4.34, 9.96, 13.87], [6.13, 2.79, 14.05], [8.99, 0.9, 14.68]], "Te": [[9.06, 13.35, 2.72], [11.36, 14.73, 11.29], [7.84, 10.69, 7.14], [11.87, 14.7, 3.39], [3.58, 13.45, 11.82], [7.34, 5.43, 11.48], [6.81, 7.22, 3.99], [13.96, 7.54, 0.27], [3.07, 13.96, 14.42], [5.86, 13.94, 8.31], [1.34, 3.27, 6.48], [9.5, 3.04, 8.77], [13.04, 4.19, 2.19], [7.15, 14.68, 11.59], [2.29, 8.7, 2.17], [14.73, 5.59, 12.06], [5.73, 7.64, 11.02], [0.02, 11.13, 14.42], [0.63, 0.24, 10.12], [10.28, 9.46, 1.11], [11.84, 11.97, 5.37], [6.06, 11.21, 3.76], [12.4, 7.32, 4.53], [14.02, 4.97, 5.97], [6.18, 0.67, 4.92], [14.47, 1.07, 3.45], [1.73, 8.78, 8.5], [0.78, 6.36, 2.27], [11.46, 13.21, 0.0], [13.39, 11.51, 9.69], [3.0, 13.92, 3.25], [10.66, 6.85, 12.09], [5.84, 3.26, 10.46], [5.08, 8.24, 6.18], [8.46, 8.77, 9.1], [4.82, 6.21, 14.78], [0.65, 14.03, 6.4], [10.52, 13.87, 7.23], [2.4, 5.61, 9.4], [6.7, 11.98, 12.07], [1.94, 4.28, 14.82], [0.19, 7.61, 5.78], [12.26, 9.02, 12.8], [3.97, 10.21, 9.34], [9.68, 4.68, 5.02], [4.07, 1.15, 8.66], [1.94, 10.57, 5.09], [12.88, 10.27, 2.91], [13.06, 2.5, 8.64], [12.29, 1.97, 6.06], [9.23, 10.82, 12.47], [12.67, 1.94, 12.88], [2.26, 8.67, 12.9], [9.51, 6.69, 7.38], [4.12, 5.2, 3.79], [13.01, 7.5, 9.0], [2.44, 2.96, 3.97], [2.5, 2.58, 12.67], [6.19, 11.94, 1.09], [8.28, 8.61, 14.01]]}}, "density": {"method": "The volume that VASP's r²SCAN+rVV10 gave after the learned potential's quench.", "known_error": "It was about 4% under the measured density in 32 chalcogenide glasses and films.", "g_per_cm3": 5.47}, "thermal_conductivity": {"method": "Calculated by the harmonic theory of Allen and Feldman, in r²SCAN+rVV10 without spin, by our plane-wave PAW DFT code. That relaxed the cell's atoms again at its volume, to 0.003 eV/Å, and found its force constants by perturbation theory, at 300 eV and Γ. They were interpolated to 4×4×4 wavevectors. The long-ranged forces of the Born charges are left out in this cell, where the filled and empty levels at that k-point, which may be a defect's, lie within 0.5 eV, and the levels there are smeared by 0.05 eV. A mode's diffusivity sums its couplings to the others by the heat flux, and we gave that sum's delta function a Gaussian's standard deviation of 0.29 meV, which is four spacings of the lower half of the modes. The modes have Bose–Einstein statistics, and the structure is frozen at every temperature. Anharmonicity, the long free paths of sound waves, any electrons' heat and a film's interfaces are left out.", "known_error": "It usually reads low, and it failed its check on changes. For about 35 chalcogenide glasses and films at room temperature, it gave a median of about 0.75 of the measured value, and 0.6 to 1.15 for eight in ten. Most bulk selenides read about 0.7, as did Ge₂Sb₂Te₅, the best-measured film, while one laboratory's films and two Te-rich glasses mostly read high. It followed the changes among bulk Ge–Ga–Se glasses, but among like tellurides it did worse than assuming none. Other temperatures are unchecked, and many such glasses soften or crystallise below 600 K.", "at_300_k_w_per_m_k": 0.131, "along_x_y_and_z_at_300_k_w_per_m_k": [0.129, 0.131, 0.134], "by_temperature_w_per_m_k": {"100 K": 0.124, "150 K": 0.128, "200 K": 0.13, "250 K": 0.131, "300 K": 0.131, "400 K": 0.132, "500 K": 0.132, "600 K": 0.132}}, "run_times": ["r²SCAN+rVV10 relaxation, perturbation theory and Allen–Feldman sums in our DFT code (102 atoms): 3,050 s on 16 vCPUs (AMD EPYC)."]}